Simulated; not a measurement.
{"formula": "Cs3As5O9", "space_group": "P31m", "property": "effective masses", "method": {"name": "r²SCAN without spin–orbit coupling or phonons, as the bare bands' conductivity masses, averaged over each edge's carriers at 300 K", "program": "The DFT code and BoltzTraP2 26.3.1", "known_error": "We have no test on bands as narrow as its holes', whose masses depend strongly on the functional, and whose real carriers often hop as small polarons, while in our tests the electrons' masses of 12 semiconductors were 8% off HSE06's."}, "notes": ["A carrier's mass is the harmonic mean over directions.", "The distance to the next band is the least at one k-point, among the states within 0.1 eV of the edge.", "The remaining notes are on the crystal's structure and ground state.", "The gap in r²SCAN is typically 20 to 30% too narrow, by our tests."], "values": {"electron_mass_mₑ": 0.64, "electron_masses_by_direction_mₑ": {"in the ab plane": 0.5, "along c": 1.4}, "electron_density_of_states_mass_mₑ": 0.68, "effective_density_of_conduction_states_at_300_K_per_cm3": 1.4e+19, "conduction_bottom_at": "A", "distance_to_the_next_conduction_band_eV": 0.82, "hole_mass_mₑ": 4.0, "hole_masses_by_direction_mₑ": {"in the ab plane": 3.0, "along c": 11}, "hole_density_of_states_mass_mₑ": 6.9, "effective_density_of_valence_states_at_300_K_per_cm3": 4.5e+20, "valence_top_at": "Γ", "distance_to_the_next_valence_band_eV": 0.0}, "structure": {"cell": {"a": 8.586, "c": 6.039}, "sites": [["Cs", "3c", 0.3703, 0, 0], ["As", "2b", "1/3", "2/3", 0.473], ["As", "3c", 0.7385, 0, 0.5046], ["O", "3c", 0.6822, 0, 0.2386], ["O", "6d", 0.1839, 0.7123, 0.629]], "relaxed_in": "r²SCAN", "starting_structure": "a measured one from the Crystallography Open Database"}, "ground_state": {"method": "r²SCAN", "program": "dft", "energy_above_hull_meV_per_atom": 0, "magnetic_order": "none"}, "notes_on_the_results": {"notes": ["Two bands meet at the valence top."]}, "run_times": {"this_property": ["r²SCAN single point with band energies (17 atoms, 36 k-points, bands at 26 k-points): 28 s on 4 vCPUs (AMD EPYC).", "r²SCAN single point with band energies, 4 runs (17 atoms, 36 k-points): from 24 s (bands at 132 k-points) to 40 s (bands at 320 k-points) on 16 vCPUs (AMD EPYC), summing to 2.3 min.", "BoltzTraP2, band interpolation and Boltzmann transport (17 atoms, 3 bands, 266 irreducible k-points): 3 s on 4 vCPUs (AMD EPYC).", "Together these used 38 vCPU-minutes."]}}